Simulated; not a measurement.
{"formula": "Mn4Nb2O9", "space_group": "P-3c1", "property": "refractive index and optical absorption", "method": {"name": "r²SCAN+U by independent particles, moved to HSE06's gap, without excitons, local fields, phonons or spin–orbit coupling", "program": "dft", "known_error": "We have no test on magnets, and in our tests on 54 other crystals with direct gaps over 1.2 eV, it missed the refractive index measured below the gap by 3% on average."}, "notes": ["In a magnet one shift for all transitions is crude, and those within an ion's own shell, which colour many such crystals, are missing.", "The onsets share the error of HSE06's gap. In our tests on 44 magnetic insulators of 3d metals, HSE06 missed the measured gap, mostly an edge of absorption, by 0.7 eV on average, and was usually too wide.", "The remaining notes are on the crystal's structure and ground state.", "In our tests on oxides of divalent Mn or Ni, the gap in r²SCAN with a U was mostly too narrow, by up to 1.8 eV.", "r²SCAN+U can choose the wrong magnetic order, or give one to a crystal that really has none."], "values": {"refractive_index_at_long_wavelengths": 2.17, "electronic_permittivity": 4.73, "refractive_index_at_589_nm": 2.26, "refractive_index_at_589_nm_by_polarisation": {"across c": 2.29, "along c": 2.18}, "birefringence_at_long_wavelengths": 0.096, "birefringence_at_589_nm": 0.108, "abbe_number": 18, "onset_of_direct_absorption_at_1_per_μm_eV": 3.58, "onset_above_band_gap_eV": 0.06, "onset_of_direct_absorption_at_10_per_μm_eV": 3.82, "direct_absorption_at_589_nm_per_μm": 0, "efficiency_of_an_ideal_solar_cell_0.5_μm_thick_by_direct_absorption_percent": 0.9}, "structure": {"cell": {"a": 5.321, "c": 14.316}, "sites": [["Mn", "4d", "1/3", "2/3", 0.0182], ["Mn", "4d", "1/3", "2/3", 0.3022], ["Nb", "4c", 0, 0, 0.1423], ["O", "6f", 0.2782, 0, 0.25], ["O", "12g", 0.0271, 0.336, 0.9142]], "relaxed_in": "r²SCAN+U (U = 1.7 eV on Mn)", "starting_structure": "a measured one from the Crystallography Open Database"}, "ground_state": {"method": "r²SCAN+U", "program": "dft", "energy_above_hull_meV_per_atom": 0, "magnetic_order": "antiferromagnetic"}, "notes_on_the_results": {"notes": ["Every transition is moved up by 0.95 eV, which makes the least direct gap 3.52 eV, as in HSE06. That is also its band gap.", "The transition across r²SCAN+U's least direct gap, at Γ, is weak: its Kane energy 2|p|²/m is 0.03 eV, as a mean over polarisations (0.05 across c and 0.00 along c). That is summed over the 2 transitions within about 0.03 eV of the lowest. The first transition at that point whose mean Kane energy is 1 eV or more lies 2.68 eV higher.", "Some polarisation reaches 1 per μm at 3.57 eV, and at 3.74 eV all of them do, a spread of 0.17 eV. By axis, it is first reached at 3.57 eV across c and 3.74 eV along c.", "Up to 11 eV, the mean ε₂, smoothed, has peaks of 5.0 at 4.6 eV, 4.5 at 7.0 eV and 5.6 at 8.7 eV."]}, "run_times": {"this_property": ["HSE06 single point with band energies (30 atoms, 36 k-points, bands at 2 k-points, spin-polarised): 2.8 min on 16 vCPUs (AMD EPYC).", "r²SCAN+U single point with independent-particle optics, 2 runs (30 atoms, 144 k-points, spin-polarised): 57 s (1 k-point for the optics, 105 empty bands) and 20 min (141 empty bands) on 16 vCPUs (AMD EPYC).", "Together these used 6.2 vCPU-hours."]}}